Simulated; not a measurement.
{"formula": "(H3O)2ZrF6", "space_group": "C2/c", "property": "band gap", "method": {"name": "HSE06, without phonons or spin–orbit coupling, but for the values that name the coupling", "program": "dft"}, "notes": ["Coordinates of k are in the reciprocal axes of the conventional cell."], "values": {"band_gap_eV": 8.68, "gap_type": "direct", "valence_top_at": "Γ", "conduction_bottom_at": "Γ", "least_direct_gap_eV": 8.68, "band_gap_with_spin_orbit_eV": 8.68}, "structure": {"cell": {"a": 6.892, "b": 12.484, "c": 6.662, "beta": 109.51}, "sites": [["Zr", "4e", 0, 0.0498, 0.25], ["O", "8f", 0.0688, 0.3227, 0.0011], ["H", "8f", 0.0846, 0.3184, 0.573], ["H", "8f", 0.1164, 0.2693, 0.1207], ["H", "8f", 0.1147, 0.3979, 0.0547], ["F", "8f", 0.0078, 0.0916, 0.5563], ["F", "8f", 0.1883, 0.1906, 0.3042], ["F", "8f", 0.2018, 0.5009, 0.1401]], "relaxed_in": "r²SCAN+rVV10", "starting_structure": "a calculated one from the Materials Project"}, "ground_state": {"method": "r²SCAN+rVV10", "program": "dft", "energy_above_hull_meV_per_atom": 0, "band_gap_eV": 7.11, "magnetic_order": "none"}, "notes_on_the_results": {"notes": ["The valence bands are as high at a point near k = (0.44, 0, −0.53), to within 0.01 eV.", "The conduction bands are as low at the zone-boundary point k = (0, 1, 0), to within 0.01 eV.", "Spin–orbit coupling doesn't change the gap in r²SCAN on this structure, and so is taken not to change HSE06's."], "on_the_method": {"known_error": "In our tests on 19 crystals other than halides to which it gave over 6 eV, HSE06 missed the measured gap, mostly an edge of absorption, by 0.65 eV on average, and was usually too narrow."}}, "run_times": {"this_property": ["HSE06 single point with band energies (30 atoms, 3×3×3 k-mesh, bands at 9 k-points): 26 s on 16 vCPUs (AMD EPYC).", "r²SCAN single point (30 atoms, 36 k-points): 7 s on 4 vCPUs (AMD EPYC).", "r²SCAN single point (30 atoms, 135 k-points): 8 s on 16 vCPUs (AMD EPYC).", "r²SCAN single point with band energies, 2 runs (30 atoms, 36 k-points): 6 s (bands at 66 k-points) and 9 s (bands at 60 k-points) on 16 vCPUs (AMD EPYC).", "r²SCAN+SOC single point with band energies (30 atoms, 36 k-points, with a search for the band edges over many further k-points): 19 s on 16 vCPUs (AMD EPYC).", "Together these used 19 vCPU-minutes.", "Of these, the runs added for a study of the band edges with spin–orbit coupling (methods run: r²SCAN, r²SCAN+SOC) used 12 vCPU-minutes.", "A calculation may also rest on runs that weren't added for it."]}}